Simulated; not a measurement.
{"formula": "AgGeF5", "space_group": "C2/c", "property": "electric field gradients and quadrupole couplings", "method": {"name": "r²SCAN", "program": "dft", "known_error": "In our tests on 74 crystals, 83 quadrupole couplings of various elements lay typically 10% from the measured ones, and within 25% four times in five, though small ones can be far off."}, "notes": ["The gradients are for atoms at rest. Vzz is the tensor's principal value of largest size. A coupling is the size of eQVzz/h, for the isotope's tabulated quadrupole moment Q (Stone, IAEA, INDC(NDS)-0833, 2021). A site's number counts its element's sites in the structure's order.", "The remaining notes are on the crystal's structure and ground state.", "r²SCAN puts Cu's and Ag's filled d levels too high, so such a compound's gap is typically 1 to 2 eV too narrow, and can close."], "caution": "The crystal's structure or ground state is in some doubt; see the notes after the results.", "structure": {"cell": {"a": 8.725, "b": 6.574, "c": 7.499, "beta": 112.76}, "sites": [["Ag", "4e", 0, 0.478, 0.25], ["Ge", "4a", 0, 0, 0], ["F", "4e", 0, 0.05, 0.25], ["F", "8f", 0.0641, 0.2564, 0.9979], ["F", "8f", 0.2082, 0.0794, 0.6059]], "relaxed_in": "r²SCAN", "starting_structure": "a calculated one from the Alexandria database"}, "values": {"sites": {"Ag": {"Vzz_1e21_V_per_m2": -3.23, "asymmetry": 0.17}, "Ge": {"Vzz_1e21_V_per_m2": 15.0, "asymmetry": 0.2, "Vzz_axis": "towards a neighbouring F", "isotope": "73Ge", "quadrupole_coupling_size_MHz": 70.9, "highest_NQR_line_MHz": 11.8}, "F1": {"Vzz_1e21_V_per_m2": 17.8, "asymmetry": 0.19}, "F2": {"Vzz_1e21_V_per_m2": 15.0, "asymmetry": 0.28}, "F3": {"Vzz_1e21_V_per_m2": 17.2, "asymmetry": 0.03}}}, "ground_state": {"method": "r²SCAN", "program": "dft", "energy_above_hull_meV_per_atom": 18, "magnetic_order": "none"}, "notes_on_the_results": {"notes": ["By Löwdin's projections, Ge's p orbital along the axis of Vzz holds 0.45 electrons, and the two across it 0.45 each on average. These counts move charge from anions to cations, so they compare only between sites with like neighbours, and to about 0.03 electron. In our tests an imbalance of under 0.2 electron followed the gradient poorly.", "The remaining notes are on the crystal's structure and ground state.", "The crystal lies 18 meV per atom above another structure of this formula, one from Alexandria in space group C2/c too but with its atoms arranged differently."]}, "run_times": {"this_property": ["r²SCAN single point with electric field gradients (14 atoms, 196 k-points): 15 s on 4 vCPUs (AMD EPYC).", "r²SCAN single point (14 atoms, 196 k-points): 26 s on 4 vCPUs (AMD EPYC).", "Together these used 2.7 vCPU-minutes."]}}